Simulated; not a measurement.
{"material": "amorphous Ti₆₈Nb₃₂ oxide", "nominal_atomic_percent": {"Nb": 10.13, "O": 68.35, "Ti": 21.52}, "how_its_cells_were_made": "The learned potential PET-MAD-S 1.6 cooled 6 melts of about 99 atoms (starting temperature 3200 to 3500 K) at 70 to 77 K/ps, with its pressure corrected to DFT's, to 45% of their starting temperature, and then to 300 K in a few ps. VASP, in r²SCAN+rVV10 without spin, then relaxed each glass's atoms and volume at 0 K. Springs kept the hot anions from pairing. So fast a quench leaves more disorder than a real glass has, and the composition may really crystallise or unmix.", "cells": 6, "density": {"method": "The volume that VASP's r²SCAN+rVV10 gave after the learned potential's quench.", "known_error": "It was 4% from the measured density (root mean square) in 45 oxide glasses and dense films.", "g_per_cm3": 4.12}, "thermal_conductivity": {"method": "Calculated by the harmonic theory of Allen and Feldman, in r²SCAN+rVV10 without spin, by our plane-wave PAW DFT code. That relaxed each cell's atoms again at its volume, to 0.003 eV/Å, and found its force constants by perturbation theory, at 500 eV and Γ. They were interpolated to 4×4×4 wavevectors, with the long-ranged forces of the Born charges. A mode's diffusivity sums its couplings to the others by the heat flux, and we gave that sum's delta function a Gaussian's standard deviation of 1.2 meV, which is four spacings of the lower half of the modes. The modes have Bose–Einstein statistics, and the structure is frozen at every temperature. Anharmonicity, the long free paths of sound waves, any electrons' heat and a film's interfaces are left out.", "known_error": "It usually reads low, and it failed its check on films. For about 55 bulk oxide glasses at room temperature, it gave a median 0.8 of the measured value, and 0.65 to 1.1 for eight in ten. About a quarter of those were measured as diffusivities, which we multiplied by our own heat capacities. For 19 oxide and nitride films the median was 0.8 too, but that range was 0.5 to 1.6, and it predicted the changes between one laboratory's films no better than assuming none. In–Zn and In–Ga–Zn oxides read 0.45 to 0.75, and no oxide of Hf or Zr could be checked. Other temperatures are nearly unchecked, and the cold values can be much lower still, as Si₃N₄'s was at 100 K.", "numerical_tests": "In tests on three to fourteen oxide cells each, other k-points, a higher cutoff or HSE06 moved the value at 300 K by under 2%. Twice the atoms moved Al₂O₃'s by 2%, and SiO₂'s by −1 ± 8%. VASP's force constants, with our own sum, agreed within 3% in two cells.", "at_300_k_w_per_m_k": 1.02, "its_standard_error_over_the_cells": 0.01, "by_cell_at_300_k_w_per_m_k": {"1": 0.971, "2": 1.05, "3": 1.02, "4": 1.07, "5": 1.01, "6": 0.998}, "thermal_diffusivity_at_300_k_mm2_per_s": 0.417, "by_temperature_w_per_m_k": {"100 K": 0.475, "150 K": 0.685, "200 K": 0.835, "250 K": 0.943, "300 K": 1.02, "400 K": 1.12, "500 K": 1.18, "600 K": 1.21}}, "minimum_thermal_conductivity": {"method": "Cahill and Pohl's formula, for comparison, with the speeds of sound from Voigt's averages of VASP's r²SCAN+rVV10 elastic constants. For those a learned potential proposed how the ions follow a strain.", "known_error": "For about 75 oxides and nitrides, the value at 300 K was a median 1.0 times the measured one, and 0.7 to 1.6 for eight in ten. Such cells' Young's moduli average about a fifth under the measured ones, so the speeds are probably a tenth low.", "longitudinal_and_transverse_speeds_km_per_s": [5.82, 3.13], "at_300_k_w_per_m_k": 1.1, "at_high_temperature_w_per_m_k": 1.3}, "thermodynamics": {"method": "Our harmonic sums over the same r²SCAN+rVV10 modes of our DFT code, at constant volume.", "known_error": "They weren't checked against measurements. They leave out anharmonicity, expansion, the glass transition and the configurational entropy.", "heat_capacity_j_per_g_k": {"100 K": 0.222, "150 K": 0.354, "200 K": 0.458, "250 K": 0.536, "300 K": 0.595, "400 K": 0.671, "500 K": 0.715, "600 K": 0.742}, "vibrational_entropy_at_300_k_j_per_k_and_mole_of_atoms": 17.8, "zero_point_energy_mev_per_atom": 73.8}, "vibrations": {"method": "Our sums over the same harmonic r²SCAN+rVV10 modes and Allen–Feldman diffusivities of our DFT code, with the cells pooled. A participation ratio is 1 where all atoms share a mode's energy equally.", "known_error": "They weren't checked against measurements. In four cells of various glasses, VASP's wavenumbers agreed within about 5 cm⁻¹ (root mean square). So small a cell describes the lowest band poorly, and overstates a localised mode's participation ratio.", "columns": ["per cent of the modes", "their mean diffusivity in mm²/s", "per cent of the conductivity at 300 K", "their mean participation ratio at Γ", "per cent of the infrared intensity at Γ, by the Born charges of every cell"], "by_wavenumber_per_cm": {"0 to 100": [6.1, 0.755, 15.0, 0.33, 0.9], "100 to 200": [16.0, 0.503, 25.4, 0.43, 5.0], "200 to 300": [18.2, 0.431, 22.9, 0.47, 14.8], "300 to 400": [15.3, 0.364, 14.6, 0.45, 17.8], "400 to 500": [13.9, 0.299, 9.4, 0.4, 19.3], "500 to 600": [11.0, 0.285, 6.0, 0.34, 18.7], "600 to 700": [8.4, 0.25, 3.3, 0.29, 14.0], "700 to 800": [4.1, 0.301, 1.5, 0.26, 4.3], "800 to 900": [4.7, 0.354, 1.6, 0.24, 3.7], "900 to 1000": [2.3, 0.241, 0.4, 0.13, 1.5], "1000 to 1100": [0.1, 0.004, 0.0, 0.04, 0.0]}}, "dielectric_response": {"method": "Perturbation theory in r²SCAN+rVV10 by our DFT code, on a shifted 2×2×2 mesh, with the ions' part from the harmonic modes at Γ. One soft mode can dominate that part in a cell, so these are medians over every cell.", "known_error": "These weren't themselves checked against measurements. In 356 oxide cells both constants were a median 2% above those of a method in VASP, whose static constant erred by about 25% against measured oxides. That one was 1.6 to 1.8 times too high for five of nine films with much La or Zr, and only 0.4 to 0.6 of the four highest measured constants, those of Nb₂O₅, SrTa₂O₆, LaLuO₃ and a bismuth borate.", "electronic_dielectric_constant": 5.27, "static_dielectric_constant": 29.6, "mean_born_charges_e": {"Nb": 6.36, "O": -2.64, "Ti": 5.34}}, "run_times": ["r²SCAN+rVV10 relaxation, perturbation theory with a field and Allen–Feldman sums in our DFT code, 6 runs (98 to 101 atoms): 484 to 663 s each on 16 vCPUs (AMD EPYC)."]}